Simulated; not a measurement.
{"formula": "Cu2Zn0.5Mg0.5SiS4", "space_group": "Pmn2_1", "property": "random alloy", "of": {"alloy": "Cu2Zn1-xMgxSiS4", "x": 0.5}, "method": {"name": "r²SCAN on a special quasirandom cell of 128 atoms, at 0 K and without the entropy of mixing; the gap is HSE06's without spin–orbit coupling, self-consistent on one k-point, plus what a dense mesh adds in the end members, and with degenerate band edges averaged", "program": "The DFT code, and icet 4.0 for the arrangement", "known_error": "In our tests on 80 compounds of Cu or Ag, HSE06 missed the measured gap by 0.35 eV on average, and was usually too narrow; in 15 alloys, mostly of tetrahedral semiconductors, its bowing was 0.2 eV off on average."}, "notes": ["A point with no name holds a band edge of an end member, and in the alloy may lie on a valley's slope.", "In our tests two codes' mixing energies differed by up to 1.3 meV per atom, which here would be 0.04 eV in the interaction parameter.", "The distances are means over each shared site's 4 nearest atoms.", "Coordinates of k are in the reciprocal axes of the conventional cell."], "values": {"band_gap_eV": 2.78, "band_gap_with_spin_orbit_eV": 2.77, "gap_type": "direct", "valence_top_at": "Γ", "conduction_bottom_at": "Γ", "gaps_to_the_conduction_edge_at_other_points_eV": {"near k = (0, 0, 0.4)": 3.12, "near k = (0, 0, 0.22)": 3.23}, "bowing_at_this_x_eV": 0.37, "end_members_gaps_in_this_structure_eV": {"Cu2ZnSiS4": 2.67, "Cu2MgSiS4": 3.07}, "mixing_energy_meV_per_atom": 1.4, "interaction_parameter_eV_per_shared_site": 0.046, "formation_energy_eV_per_atom": -0.761, "density_g_per_cm3": 3.73, "volume_Å3_per_atom": 18.27, "volume_above_vegards_law_percent": 0.0, "mean_nearest_neighbour_distances_Å": {"Zn–S": 2.36, "Mg–S": 2.45}}, "structure": {"cell": {"a": 7.424, "b": 6.407, "c": 6.145}, "sites": [["Cu", "4b", 0.248, 0.1741, 0], [{"Zn": 0.5, "Mg": 0.5}, "2a", 0, 0.3463, 0.4904], ["Si", "2a", 0, 0.6741, 0.9907], ["S", "2a", 0, 0.3569, 0.8812], ["S", "2a", 0, 0.6877, 0.3395], ["S", "4b", 0.2328, 0.836, 0.87]], "relaxed_in": "r²SCAN", "starting_structure": "one between the relaxed Cu2ZnSiS4 and Cu2MgSiS4, both begun in the structure of Cu2ZnSiS4, which is a measured one from the Crystallography Open Database"}, "ground_state": {"method": "r²SCAN", "program": "dft", "energy_above_hull_meV_per_atom": 4}, "notes_on_the_results": {"notes": ["The structure is the supercell's average, in Cu2ZnSiS4's symmetry, and the atoms lie up to 0.08 Å from its sites. A learned potential took the relaxation's first steps, and DFT finished it.", "The formation energy is relative to fcc Cu, hcp Mg, hcp Zn, diamond Si and orthorhombic S₈."]}, "run_times": {"this_property": ["r²SCAN single point, 2 runs (16 atoms): 17 s (150 k-points) and 30 s (36 k-points, spin-polarised) on 4 vCPUs (AMD EPYC).", "r²SCAN relaxation (16 atoms, 36 k-points, 4 steps): 11 s on 4 vCPUs (AMD EPYC).", "r²SCAN single point with band energies (16 atoms, 36 k-points, bands at 72 k-points): 8 s on 16 vCPUs (AMD EPYC).", "r²SCAN single point with band energies (16 atoms, 36 k-points, bands at 4 k-points): 16 s on 4 vCPUs (AMD EPYC).", "The learned potential PET-MAD, first guess at the structure, which DFT may not use (16 atoms): 14 s on 4 vCPUs (AMD EPYC).", "r²SCAN single point, 4 runs (16 atoms): from 23 s (36 k-points, spin-polarised) to 33 s (64 k-points) on 4 vCPUs (AMD EPYC), summing to 1.8 min.", "r²SCAN relaxation (16 atoms, 36 k-points, 5 steps): 21 s on 4 vCPUs (AMD EPYC).", "r²SCAN relaxation (128 atoms, 2×2×2 k-mesh, 4 steps): 1.9 min on 16 vCPUs (AMD EPYC).", "r²SCAN single point with band energies, 2 runs: 12 s (16 atoms, 36 k-points, bands at 72 k-points) and 48 s (128 atoms, 1 k-point, bands at 4 k-points) on 16 vCPUs (AMD EPYC).", "r²SCAN single point with band energies, 3 runs (16 atoms, bands at 4 k-points): from 9 s to 14 s (both of those: 8 k-points) on 4 vCPUs (AMD EPYC), summing to 36 s.", "The learned potential PET-MAD, relaxations of the shaken end members, with the choice of their supercell (128 atoms): 54 s on 4 vCPUs (AMD EPYC).", "HSE06 single point with band energies, 4 runs (16 atoms, bands at 4 k-points): from 26 s to 40 s (both of those: 36 k-points) on 16 vCPUs (AMD EPYC), summing to 2.1 min.", "icet and the learned potential PET-MAD, search for a special quasirandom structure, and its relaxation to start DFT from (128 atoms): 49 s on 4 vCPUs (AMD EPYC).", "r²SCAN+SOC single point with band energies, 2 runs (16 atoms, 8 k-points, bands at 4 k-points): 27 to 36 s each on 4 vCPUs (AMD EPYC).", "HSE06 single point with unfolded bands (128 atoms, 1 k-point, bands at 4 k-points): 45 min on 32 vCPUs (AMD EPYC).", "Together these used 26 vCPU-hours.", "Its runs, timed or not, include those on its pure end members."]}}